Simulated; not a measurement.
{"formula": "Ba3InZr2O9", "space_group": "P-3m1", "property": "magnetic moments under pressure", "method": {"name": "r²SCAN, from cells of slightly less and more volume with the shape and atoms relaxed, at 0 K", "program": "dft", "known_error": "In our tests of r²SCAN on three strongly magnetic metals, the net moment's fall with pressure was within 12% of the measured one in two of them, but three times too small in YFe₂, and in 29 crystals whose d ln m/d ln V was 1 or more, another meta-GGA found no magnetic order in half, and typically differed by a factor of two in the rest."}, "notes": ["The remaining notes are on the crystal's structure and ground state.", "r²SCAN can give a metal moments that are too large, or that the real one lacks, and can choose the wrong order."], "caution": "The crystal's structure or ground state is in some doubt; see the notes after the results.", "values": {"log_moment_slope_with_log_volume": 0.61, "hydrostatic_bulk_modulus_GPa": 140}, "structure": {"cell": {"a": 5.969, "c": 7.325}, "sites": [["Ba", "1a", 0, 0, 0], ["Ba", "2d", "1/3", "2/3", 0.3382], ["In", "1b", 0, 0, 0.5], ["Zr", "2d", "1/3", "2/3", 0.8329], ["O", "3e", 0.5, 0, 0], ["O", "6i", 0.1695, 0.8305, 0.6709]], "relaxed_in": "r²SCAN", "starting_structure": "a calculated one from the Alexandria database"}, "ground_state": {"method": "r²SCAN", "program": "dft", "energy_above_hull_meV_per_atom": 45, "magnetic_order": "ferromagnetic", "kind_of_order_is_decided_in_this_method": false}, "notes_on_the_results": {"notes": ["With 2% less and more volume (steps of 0.02 in ln V), and the shape and atoms relaxed, in the same magnetic order, the pressure changes by +2.88 and −2.71 GPa, which is a bulk modulus of 140 GPa. Each 1% of volume changes a by 0.34% and c by 0.32%.", "The integral of the spin density's size, which is 0.08 μB per atom, changes by −1.29% when squeezed and by +1.14% when stretched, so d ln m/d ln V is 0.61. The net moment doesn't change.", "The remaining notes are on the crystal's structure and ground state.", "The magnetic order is undecided, since the lowest states are too close to rank with confidence.", "The ground state's Fermi level lies about 0.2 eV below a gap of about 4.6 eV, with 1 hole between them for every 15 atoms. The crystal's carriers and moments are those of holes in its anions' p bands. A functional without exact exchange spreads such holes too far, and so can a hybrid on the same symmetric structure. A real crystal would probably trap them, on single anions or in bonds between two, and not be a magnetic metal."]}, "run_times": {"this_property": ["r²SCAN relaxation in a fixed cell, 5 runs (15 atoms, 525 k-points, spin-polarised): from 21 s (1 step) to 42 s (3 steps) on 16 vCPUs, summing to 2.4 min."]}}